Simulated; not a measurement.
{"material": "amorphous Si₀.₇Al₀.₃O₁.₈₅ on GaAs", "family": "amorphous insulators on silicon, germanium and other cubic channels", "design": {"channel": "GaAs", "host": "Si", "guest": "Al", "share": 0.3, "nitrogen": 0}, "what": "one cell of amorphous Si₀.₇Al₀.₃O₁.₈₅", "formula": "Al12O74Si28", "method": "Quenched from the melt with the learned potential PET-MAD, which also gave the vibrations, and relaxed with its cell in r²SCAN (our DFT code). The gap with vibrations is from one snapshot, so its difference from the gap at rest is noisy. A gap is at Γ. It passes over one filled level for every 20 anions, and up to as many empty ones that are spread over fewer than ten atoms. The optical permittivity is from r²SCAN in VASP.", "check_against_measurements": {"summary": "This method failed its check, against internal photoemission from one group on 12 channels and photoemission from seven groups on silicon. Between channels, a change in the insulator's conduction edge over the channel's valence edge was 0.68 eV off (root mean square), where 0.5 was allowed and predicting no change gives 0.70. A change of insulator was 0.69 eV off for electrons, against 0.64, and 0.87 for holes, against 0.92. Without silica, both were about twice as far off as predicting no change. Against internal photoemission, the conduction edges of insulators other than silica lay 0.5 eV too low on silicon, on average, and 0.5 eV too high on germanium. Barriers for holes were 0.7 eV too high on average, and Al₂O₃'s and HfO₂'s on silicon 0.9 to 2.3 eV too high. Nine of the alloy channels weren't compared, SiGe among them. The channel's gap, which the barrier for electrons subtracts, is unchecked, as are the density, the permittivity and the bonds.", "properties": {}}, "caveats": ["By our own rule, a cell is partly crystallised if its cations' strongest Bragg peak is over half a perfect crystal's. Glassy ones have 0.15 to 0.4 of it, and some lie between.", "The hybrid's gaps of these glasses can miss those of real films by about 2 eV either way. Silica's is 9.9 eV against a measured 8.9 (Afanas'ev and Stesmans, 2000)."], "quench_ps": 13.8, "partly_crystallised": false, "density_g_cm3": 2.23, "optical_permittivity_zz": 2.154, "gap_ev": {"r2scan": 5.382, "hse06": 6.483, "dielectric_dependent_pbe0": 9.473, "dielectric_dependent_pbe0_with_vibrations": 8.925}, "cations": {"Al": {"anions_around": 4.0, "median_bond_angstrom": 1.731}, "Si": {"anions_around": 4.0, "median_bond_angstrom": 1.62}}, "largest_force_left_ev_angstrom": 0.031, "structure_from_learned_potential": {"lattice_angstrom": [[11.983, 0.0, 0.0], [0.0, 11.983, 0.0], [0.0, 0.0, 11.983]], "sites_fractional": [["O", 0.996, 0.5746, 0.1493], ["O", 0.8627, 0.7694, 0.1308], ["O", 0.7018, 0.4779, 0.8137], ["Si", 0.4677, 0.8765, 0.1265], ["Al", 0.7215, 0.296, 0.5489], ["O", 0.8462, 0.6217, 0.7218], ["O", 0.6426, 0.3438, 0.4296], ["Si", 0.2154, 0.0058, 0.8844], ["Si", 0.2939, 0.739, 0.2763], ["O", 0.1732, 0.1903, 0.3911], ["Al", 0.933, 0.6642, 0.8453], ["O", 0.299, 0.0487, 0.982], ["O", 0.8789, 0.0007, 0.8316], ["Al", 0.6671, 0.8992, 0.2754], ["Si", 0.5949, 0.1652, 0.7191], ["Al", 0.1737, 0.2604, 0.5275], ["Si", 0.1818, 0.7457, 0.8508], ["O", 0.7773, 0.844, 0.6907], ["Si", 0.2773, 0.6245, 0.6721], ["O", 0.3027, 0.2568, 0.8302], ["O", 0.3793, 0.6427, 0.5872], ["O", 0.8582, 0.0595, 0.604], ["Si", 0.6686, 0.2775, 0.3097], ["Si", 0.139, 0.3299, 0.1458], ["O", 0.8946, 0.3829, 0.067], ["O", 0.7015, 0.9265, 0.9287], ["O", 0.1637, 0.5974, 0.6046], ["Al", 0.6317, 0.3645, 0.8772], ["O", 0.283, 0.5047, 0.4458], ["Si", 0.724, 0.535, 0.7001], ["O", 0.5171, 0.0478, 0.9196], ["O", 0.081, 0.5738, 0.4001], ["O", 0.7799, 0.5692, 0.1279], ["O", 0.6642, 0.3722, 0.0138], ["O", 0.2682, 0.0491, 0.7674], ["Si", 0.5014, 0.0997, 0.2637], ["Si", 0.4233, 0.0947, 0.0057], ["O", 0.3252, 0.4375, 0.9638], ["O", 0.5649, 0.2175, 0.2442], ["O", 0.9228, 0.1932, 0.9476], ["O", 0.7119, 0.7981, 0.3641], ["O", 0.6668, 0.6489, 0.6479], ["O", 0.5803, 0.0076, 0.3165], ["Si", 0.7826, 0.7228, 0.6402], ["O", 0.8608, 0.2791, 0.58], ["O", 0.4256, 0.2286, 0.0062], ["O", 0.0586, 0.7243, 0.8088], ["O", 0.6361, 0.1925, 0.5969], ["O", 0.9804, 0.1746, 0.7426], ["O", 0.0889, 0.0544, 0.8966], ["Si", 0.8742, 0.6441, 0.1807], ["Si", 0.9726, 0.1081, 0.8584], ["O", 0.1998, 0.8218, 0.3269], ["O", 0.8053, 0.9645, 0.2364], ["Si", 0.8347, 0.9028, 0.9292], ["O", 0.7055, 0.4461, 0.5959], ["O", 0.962, 0.1296, 0.3327], ["O", 0.189, 0.0279, 0.2301], ["O", 0.3764, 0.6914, 0.372], ["Al", 0.2538, 0.1527, 0.2652], ["Si", 0.3867, 0.5902, 0.4611], ["O", 0.0405, 0.2354, 0.1315], ["Al", 0.1178, 0.5558, 0.2615], ["O", 0.8874, 0.6682, 0.3117], ["O", 0.8978, 0.9525, 0.038], ["O", 0.4621, 0.0327, 0.13], ["O", 0.2268, 0.6405, 0.215], ["O", 0.593, 0.8515, 0.1599], ["O", 0.2963, 0.5268, 0.7647], ["O", 0.2729, 0.7407, 0.7474], ["O", 0.4384, 0.8487, 0.0005], ["O", 0.2251, 0.6463, 0.9358], ["Si", 0.0619, 0.1096, 0.4133], ["Si", 0.155, 0.5155, 0.4944], ["Si", 0.9921, 0.483, 0.0384], ["Si", 0.5932, 0.9578, 0.8544], ["O", 0.2484, 0.2554, 0.1623], ["O", 0.9545, 0.5506, 0.9321], ["Al", 0.45, 0.7669, 0.8846], ["Si", 0.7857, 0.6926, 0.3986], ["O", 0.7453, 0.1793, 0.3602], ["Al", 0.7897, 0.9847, 0.7023], ["O", 0.8284, 0.1785, 0.1424], ["Al", 0.8351, 0.1128, 0.2708], ["O", 0.0171, 0.8959, 0.2238], ["O", 0.8407, 0.7199, 0.5209], ["O", 0.5317, 0.8516, 0.8027], ["Al", 0.6328, 0.4888, 0.4635], ["Si", 0.3228, 0.5553, 0.8956], ["O", 0.124, 0.4127, 0.2484], ["Si", 0.9206, 0.2422, 0.0735], ["O", 0.0914, 0.9794, 0.4189], ["O", 0.384, 0.1227, 0.3172], ["O", 0.3725, 0.8233, 0.2024], ["O", 0.4906, 0.3723, 0.8462], ["O", 0.4378, 0.6272, 0.8992], ["O", 0.1212, 0.391, 0.5323], ["O", 0.2048, 0.8713, 0.898], ["Si", 0.3264, 0.1687, 0.7293], ["O", 0.8607, 0.7784, 0.898], ["O", 0.6493, 0.0304, 0.7455], ["O", 0.4609, 0.1481, 0.7206], ["Si", 0.9288, 0.1724, 0.6172], ["Si", 0.3871, 0.3254, 0.9131], ["Al", 0.7461, 0.429, 0.1108], ["O", 0.7187, 0.5794, 0.4014], ["O", 0.0454, 0.1641, 0.5409], ["O", 0.1079, 0.4144, 0.0369], ["Si", 0.9002, 0.8946, 0.1614], ["O", 0.4984, 0.5226, 0.4524], ["O", 0.6603, 0.2367, 0.8092], ["O", 0.2733, 0.2101, 0.615], ["O", 0.726, 0.373, 0.24], ["Si", 0.1285, 0.9296, 0.2961]]}, "structure_after_r2scan": {"lattice_angstrom": [[11.99, -0.159, -0.444], [-0.159, 11.666, -0.048], [-0.444, -0.048, 12.233]], "sites_fractional": [["O", 0.992, 0.5838, 0.1555], ["O", 0.8523, 0.7698, 0.1259], ["O", 0.689, 0.4907, 0.8094], ["Si", 0.4608, 0.8657, 0.1212], ["Al", 0.7129, 0.2897, 0.5492], ["O", 0.8435, 0.6199, 0.7184], ["O", 0.6434, 0.3389, 0.4229], ["Si", 0.2126, 0.0061, 0.8777], ["Si", 0.2989, 0.7409, 0.2858], ["O", 0.175, 0.1961, 0.4007], ["Al", 0.9395, 0.6621, 0.8409], ["O", 0.3055, 0.0465, 0.9727], ["O", 0.8813, 0.0084, 0.83], ["Al", 0.6689, 0.8977, 0.2644], ["Si", 0.5897, 0.1607, 0.7104], ["Al", 0.1692, 0.2685, 0.5329], ["Si", 0.1851, 0.7392, 0.8531], ["O", 0.7766, 0.8437, 0.686], ["Si", 0.2888, 0.6281, 0.6815], ["O", 0.3049, 0.2439, 0.8329], ["O", 0.3897, 0.6451, 0.6032], ["O", 0.8539, 0.0563, 0.6045], ["Si", 0.6664, 0.2756, 0.3041], ["Si", 0.1392, 0.3369, 0.1583], ["O", 0.8989, 0.3857, 0.0696], ["O", 0.7137, 0.9226, 0.9255], ["O", 0.1728, 0.6153, 0.6072], ["Al", 0.6301, 0.3683, 0.869], ["O", 0.2793, 0.5099, 0.4588], ["Si", 0.7177, 0.536, 0.6962], ["O", 0.5288, 0.0449, 0.9298], ["O", 0.0789, 0.5852, 0.4054], ["O", 0.7744, 0.5642, 0.1221], ["O", 0.6753, 0.3573, 0.0011], ["O", 0.2613, 0.0385, 0.7609], ["Si", 0.497, 0.0912, 0.2622], ["Si", 0.4317, 0.0894, 0.0057], ["O", 0.3262, 0.4286, 0.9651], ["O", 0.5556, 0.2147, 0.241], ["O", 0.9274, 0.204, 0.9386], ["O", 0.7156, 0.7998, 0.3571], ["O", 0.665, 0.6476, 0.631], ["O", 0.581, 0.9994, 0.3118], ["Si", 0.7834, 0.7223, 0.6313], ["O", 0.8549, 0.2783, 0.5724], ["O", 0.4346, 0.2269, 0.0114], ["O", 0.0674, 0.703, 0.795], ["O", 0.6263, 0.1798, 0.5892], ["O", 0.9828, 0.1847, 0.7369], ["O", 0.0943, 0.0676, 0.8919], ["Si", 0.8674, 0.6448, 0.1801], ["Si", 0.977, 0.1202, 0.8518], ["O", 0.2128, 0.832, 0.33], ["O", 0.8046, 0.9661, 0.2242], ["Si", 0.8474, 0.9076, 0.9264], ["O", 0.6991, 0.4393, 0.5972], ["O", 0.9644, 0.1335, 0.3245], ["O", 0.1773, 0.038, 0.2371], ["O", 0.3799, 0.698, 0.389], ["Al", 0.2551, 0.1597, 0.2791], ["Si", 0.3891, 0.5942, 0.4766], ["O", 0.0476, 0.2332, 0.1251], ["Al", 0.1104, 0.5598, 0.272], ["O", 0.8803, 0.6657, 0.3101], ["O", 0.91, 0.957, 0.0396], ["O", 0.4578, 0.0257, 0.1299], ["O", 0.2241, 0.638, 0.2291], ["O", 0.5897, 0.8443, 0.1493], ["O", 0.2956, 0.5242, 0.7687], ["O", 0.2933, 0.7439, 0.7686], ["O", 0.417, 0.8419, 0.9976], ["O", 0.2316, 0.6409, 0.9382], ["Si", 0.0616, 0.1121, 0.4125], ["Si", 0.1537, 0.527, 0.5014], ["Si", 0.9937, 0.4913, 0.0459], ["Si", 0.5981, 0.9569, 0.8589], ["O", 0.253, 0.2713, 0.1855], ["O", 0.9561, 0.5551, 0.9371], ["Al", 0.4345, 0.7649, 0.8787], ["Si", 0.7845, 0.6907, 0.3946], ["O", 0.7471, 0.1748, 0.3445], ["Al", 0.7846, 0.9877, 0.702], ["O", 0.8319, 0.1792, 0.1283], ["Al", 0.8359, 0.1183, 0.2569], ["O", 0.0152, 0.8858, 0.2296], ["O", 0.8422, 0.7191, 0.5187], ["O", 0.5266, 0.8492, 0.8114], ["Al", 0.6293, 0.4862, 0.4636], ["Si", 0.3275, 0.5494, 0.9005], ["O", 0.109, 0.4124, 0.2608], ["Si", 0.9252, 0.2432, 0.0658], ["O", 0.0918, 0.9793, 0.4202], ["O", 0.3857, 0.1111, 0.3195], ["O", 0.3774, 0.8134, 0.2051], ["O", 0.4866, 0.3713, 0.849], ["O", 0.4437, 0.6223, 0.909], ["O", 0.116, 0.4009, 0.5399], ["O", 0.1879, 0.8706, 0.8951], ["Si", 0.3239, 0.1608, 0.7293], ["O", 0.8836, 0.7854, 0.8913], ["O", 0.6475, 0.0294, 0.7497], ["O", 0.4571, 0.1389, 0.7193], ["Si", 0.9274, 0.1731, 0.6114], ["Si", 0.3907, 0.3193, 0.9166], ["Al", 0.7479, 0.4188, 0.107], ["O", 0.7118, 0.576, 0.3984], ["O", 0.0396, 0.1667, 0.5369], ["O", 0.1123, 0.4287, 0.0543], ["Si", 0.8995, 0.8963, 0.1584], ["O", 0.4947, 0.5186, 0.4664], ["O", 0.659, 0.2478, 0.7902], ["O", 0.2695, 0.2128, 0.6193], ["O", 0.7208, 0.3713, 0.2339], ["Si", 0.1283, 0.9318, 0.3007]]}, "run_times": ["r²SCAN and HSE06 on the channel's crystal in our DFT code (8 atoms): 46 s on 16 vCPUs (Intel Xeon).", "melt, quench and vibrations of the glass with PET-MAD, 6 runs (114 atoms): 998 to 3,211 s each on 4 vCPUs (AMD EPYC, Intel Xeon).", "r²SCAN relaxation of the glass in our DFT code, 6 runs (114 atoms): 89 to 119 s each on 16 vCPUs (AMD EPYC).", "levels of the glass in our DFT code, once with HSE06 and twice with dielectric-dependent PBE0, 6 runs (114 atoms): 182 to 553 s each on 16 vCPUs (AMD EPYC).", "melt and quench of the insulator on the channel with PET-MAD, 10 runs (251 atoms): 594 to 1,567 s each on 16 vCPUs (AMD EPYC, Intel Xeon).", "r²SCAN relaxation of the stack in our DFT code, 10 runs (251 atoms): 137 to 491 s each on 16 vCPUs (AMD EPYC, Intel Xeon)."]}